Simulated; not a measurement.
{"fragment": "CH3CH(CH)NC(CH3)N", "formula": "C5H8N2", "face": "Co(0001)", "about": "Part of a network of reactions for the thermal atomic layer deposition of Co on itself. The slab was cut from the crystal at rev-vdW-DF2's lattice (a = 2.478, c = 4.003 Å), and is 6.0 Å thick, with its lowest 50% of atoms held. It's a magnet in rev-vdW-DF2, with up to 1.7 μB on an atom, and the learned potentials that proposed its structures take no spin. In rev-vdW-DF2's tests of this slab with Cl, CO and an adatom, a finer k-mesh than the energies' moved an energy of adsorption by up to 0.02 eV (1.2%), a wider cell (where the site was the same) by 0.01 eV (0.7%), and more held layers by 0.02 eV (0.9%), where the percentages are of those energies' mean size. r²SCAN+rVV10 makes the clean slab a stronger magnet than rev-vdW-DF2 does (1.80 μB an atom against 1.67), and can stand apart on it: counted from CH₄ and H₂, it puts a C atom 0.67 eV higher, against at most 0.13 on the pure metals without spin.", "method": "Plane-wave PAW DFT. rev-vdW-DF2 made the structures and vibrations, from starts that learned potentials proposed, and r²SCAN+rVV10, optB88-vdW and RPBE are single points on those structures. optB88-vdW is close kin to rev-vdW-DF2, so their agreement shows little, and RPBE has no dispersion, so it binds large fragments too weakly. A star marks what is adsorbed. Each fragment is alone in its cell on a clean face, where a film that grows is crowded and rough. Energies are electronic, with no zero-point energy unless they say so. The slab is Co64, with its lowest 32 atoms held, in a cell of 0.85 nm² by 22.5 Å, with a dipole correction. Its k-mesh is 2×2 shifted for structures and 3×3 shifted for energies, which are extrapolated from a Gaussian smearing of 0.2 eV. Each energy had a search for lower electronic states. rev-vdW-DF2's also tested for a magnet, and the other methods have spin only where it found one. Free molecules and solids were relaxed in rev-vdW-DF2 too, in cells and meshes of their own, and each method has one cutoff for them and the slab. Atoms count as bonded within 1.22 times the sum of their covalent radii plus 0.1 Å, and hollows of different stacking aren't told apart. Wavenumbers are with the slab held still, so by the reduced mass the stretch of a bond to one of its atoms is too low, by up to about half where that atom is much the lighter.", "search": "The learned potential PET-MAD relaxed 112 starts, which were made by docking it at random sites. It then tried 96 changes to the lowest. Another learned potential relaxed 144 more starts. DFT relaxed 5 of the proposed structures.", "known_errors": ["Against 9 binding energies of H, O and small molecules on Ru, Rh and Ir, derived from measurements, the mean absolute error was 0.33 eV (29% of the mean size) in rev-vdW-DF2, 0.49 (43%) in r²SCAN+rVV10, 0.33 (29%) in optB88-vdW and 0.29 (25%) in RPBE. In rev-vdW-DF2, all of them were too strong. RPBE's error is mostly that of NH₃ and two alkanes, which it binds too weakly or not at all. In rev-vdW-DF2, 7 differences between them of over 0.2 eV (0.61 on average) were 25% off, and 100% had the right sign. So rev-vdW-DF2 missed our pass mark (0.2 eV and 25%, with differences under 50% off and 85% right in sign). Trends between faces are barely tested. No measured case had a halogen, a precursor or a large ligand, or was on Mo or a compound.", "A random 75 early fragments were searched again, about three times as hard and from another seed. In rev-vdW-DF2 that found a state over 0.1 eV lower (3% of a mean formation energy) in 6 of them, by at most 0.8 eV. The larger ones among them had had about 50 to 65 starts on PET-MAD, where later ones have 112."], "first_starts_that_became_something_else_on_PET-MAD": {"CH3C(CH)NC(CH3)N* + H*": 6, "CH3CH(C)NC(CH3)N* + H*": 5, "CH3C(CH2)NC(CH3)N*": 5, "cyclo[CH(CH3)CHN(C(CH3)(N))]*": 4, "others": 5}, "formation_energy_eV": {"reaction": "5 CH4(g) + 2 NH3(g) → CH3CH(CH)NC(CH3)N* + 9 H2(g)", "rev-vdW-DF2": 4.51, "r²SCAN+rVV10": 5.08, "optB88-vdW": 4.53, "RPBE": 7.32, "range": "2.81 eV, 52% of their mean size (0.57 eV without RPBE)", "signs": "agree"}, "in_rev-vdW-DF2": {"bonded": "C to 3 Co; N to 2 Co; C to 1 Co; N to 3 Co", "bonds_to_the_slab_Å": {"C1–Co(s)": [1.94, 1.97, 2.14], "N9–Co(s)": [1.97, 2.26], "C10–Co(s)": [2.11], "N15–Co(s)": [1.88, 1.93, 2.01]}, "own_bonds_Å": {"C1–C3": 1.54, "C3–C5": 1.53, "C3–N9": 1.49, "N9–C10": 1.38, "C10–C11": 1.5, "C10–N15": 1.36}, "bader_charge_e": -1.34, "bader_charges_e": {"C1": -0.49, "C3": 0.33, "C5": 0.02, "N9": -1.05, "C10": 0.8, "C11": 0.03, "N15": -1.12}, "work_function_eV": {"clean": 5.21, "with_it": 4.02}, "d_band_centre_of_the_bonded_atoms_when_clean_eV": -1.39, "moment_of_the_cell_μB": {"clean": 106.89, "with_it": 105.37}, "largest_move_of_a_slab_atom_Å": 0.14, "wavenumbers_cm-1": "90 115 127 149 177 210 223 280 285 342 355 433 481 492 514 568 612 652 802 858 931 968 992 999 1026 1062 1137 1227 1235 1270 1310 1341 1350 1420 1424 1426 1433 2689 2898 2935 2939 2997 3008 3016 3046", "poses_and_their_eV_above_it_on_the_structures_mesh": [["C to 3 Co; N to 2 Co; C to 1 Co; N to 3 Co", 0.0], ["C to 3 Co; N to 2 Co; C to 1 Co; N to 3 Co", 0.05], ["C to 3 Co; N to 2 Co; C to 1 Co; N to 3 Co", 0.29], ["C to 3 Co; N to 2 Co; C to 1 Co; N to 3 Co", 0.4]], "structure_Å": "C1 0.00 0.00 1.42; H2 -0.93 -0.29 1.99; C3 1.16 0.04 2.43; H4 1.21 -0.93 2.95; C5 0.99 1.16 3.47; H6 1.82 1.16 4.18; H7 0.94 2.13 2.96; H8 0.05 1.01 4.02; N9 2.43 0.27 1.67; C10 3.62 -0.30 2.05; C11 3.76 -1.20 3.25; H12 3.02 -2.02 3.23; H13 4.76 -1.63 3.25; H14 3.61 -0.63 4.18; N15 4.72 0.02 1.30; Co(s) -1.43 -0.83 0.07; Co(s) 1.01 -0.88 -0.03; Co(s) -0.20 1.36 0.06; Co(s) 3.45 -0.88 0.02; Co(s) 2.28 1.39 0.05; Co(s) 6.00 -0.84 0.14; Co(s) 4.77 1.39 0.02"}, "run_times": ["a search for a fragment's poses with the learned potential PET-MAD (79 atoms): 503 s on 16 vCPUs (AMD EPYC).", "relaxations with a learned potential, and not DFT (79 atoms): 19 s on one shared H100.", "rev-vdW-DF2 relaxation of a slab, 6 runs (64 to 79 atoms): 82 to 1,138 s each on 16 vCPUs (AMD EPYC, Intel Xeon).", "rev-vdW-DF2 single point on a slab, with a search for lower electronic states, 3 runs (64 to 79 atoms): 138 to 304 s each on 16 vCPUs (Intel Xeon).", "r²SCAN+rVV10 single point on a slab, with a search for lower electronic states, 2 runs (64 to 79 atoms): 241 to 433 s each on 16 vCPUs (AMD EPYC, Intel Xeon).", "optB88-vdW single point on a slab, with a search for lower electronic states, 2 runs (64 to 79 atoms): 159 to 277 s each on 16 vCPUs (AMD EPYC, Intel Xeon).", "RPBE single point on a slab, with a search for lower electronic states, 2 runs (64 to 79 atoms): 124 to 203 s each on 16 vCPUs (AMD EPYC, Intel Xeon).", "rev-vdW-DF2 force constants of an adsorbate by finite differences in the DFT code, 3 runs (79 atoms): 680 to 2,104 s each on 16 vCPUs (AMD EPYC, Intel Xeon)."]}